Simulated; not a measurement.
{"formula": "K2CuNbS4", "space_group": "Fddd", "property": "an insulator's quasiparticle gap, as photoemission measures it", "method": {"name": "a repeat of G₀W₀, starting from the crystal as relaxed in r²SCAN+rVV10", "program": "VASP 6.6.1", "settings": {"start": "r²SCAN"}, "as_run": ["G₀W₀ was repeated only on a coarser k-mesh and with the smaller bases, with no estimate of the repeat's own error. The corrections for finer meshes and for the largest basis are our DFT code's in both results, and are unchecked."], "by_quantity": ["band gap, least direct gap: G₀W₀ from r²SCAN"], "the_first_calculation_in_general": "One step of many-body perturbation theory corrects a starting functional's band edges for screened exchange and correlation. Excitons, phonons and spin–orbit coupling, which usually lower absorption edges, are left out. Started from r²SCAN it averaged 0.1 eV above 24 simple solids' measured gaps, and started from HSE06 0.3, scattering by 0.2. From r²SCAN, shallow filled d levels left gaps too narrow, by 1.4 eV in CuCl and 0.5 in ZnO, probably partly because our basis is incomplete. Our DFT code calculates the quasiparticle levels. Our own scripts extrapolate them in plane waves and k-points, interpolate the corrections onto the crystal's denser bands, and for heavy atoms may estimate spin–orbit coupling from its effect in r²SCAN."}, "caution": "Some of these results are doubtful; see the notes after them.", "structure": {"origin_choice": 2, "cell": {"a": 5.525, "b": 12.969, "c": 22.868}, "sites": [["K", "16g", 0.125, 0.125, 0.446], ["Cu", "8a", 0.125, 0.125, 0.125], ["Nb", "8b", 0.125, 0.125, 0.625], ["S", "32h", 0.1196, 0.2732, 0.9313]], "relaxed_in": "r²SCAN+rVV10", "starting_structure": "a measured one from the Crystallography Open Database"}, "values": {"band_gap_by_G₀W₀_from_r²SCAN_in_eV": 3.25, "least_direct_gap_by_G₀W₀_from_r²SCAN_in_eV": 3.47, "excess_of_the_least_direct_gap_over_the_band_gap_by_G₀W₀_from_r²SCAN_in_eV": 0.21}, "notes_on_the_results": {"notes": ["VASP repeated G₀W₀ from r²SCAN on the ground state's structure, with its own PAW files, on 3 k-points. A band edge lies off that mesh, so the two codes are taken to differ there as they do on it. VASP also repeated the runs that extrapolate the basis, up to a cutoff of 165 eV in the screening, on a coarse mesh. The corrections for finer meshes and higher cutoffs are our DFT code's.", "Band gap by G₀W₀: 3.25 eV with VASP's runs in place of those of our DFT code, against 3.19 from our DFT code alone. The least direct gap is 3.47 eV, against 3.41.", "G₀W₀ was repeated only on a coarser k-mesh and with the smaller bases, with no estimate of the repeat's own error. The corrections for finer meshes and for the largest basis are our DFT code's in both results, and are unchecked."]}, "run_times": {"this_calculation": ["VASP, G₀W₀@r²SCAN quasiparticle energies with their ground state, 2 runs (16 atoms, 3 k-points): 11 min (1,008 bands, 100 eV screening cutoff) and 21 min (1,072 bands, 105 eV screening cutoff) on 16 vCPUs (AMD EPYC).", "VASP, G₀W₀@r²SCAN quasiparticle energies with their ground state (16 atoms, 3 k-points, 2,040 bands, 165 eV screening cutoff): 15 min on 60 vCPUs (Intel Xeon).", "Together these used 23 vCPU-hours."]}}